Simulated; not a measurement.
{"material": "amorphous HfAl₂O₅", "defect": "interstitial Co", "method": "These results are calculated by density functional theory, in the hybrid HSE06 unless a key names another functional. The film is modelled by 6 periodic cells, with no surface, which were chosen from 8 for a low energy and a wide gap. First the learned potential PET-MAD-S 1.6 quenched them from the melt at about 70 K/ps, with springs to keep hot anions from pairing. r²SCAN then aged each by keeping whichever of over 100 local disturbances lowered it, and r²SCAN+rVV10 relaxed it to zero stress. Plain r²SCAN then relaxed its atoms once more. Each site is a random hollow of a cell. The film only relaxes about the defect, and isn't melted or annealed with it, so an impurity that was there during growth may be bonded otherwise. The search can move the defect by a bond or more, and to another place at each charge. Our plane-wave PAW DFT code relaxed each charge at fixed volume and spin, first in r²SCAN (500 eV) from distorted starts and from the neighbouring charges' structures, and then in HSE06 (450 eV) from the best of those, at the k-point (¼, ¼, ¼), with Γ too for the band edges. Spin–orbit coupling and zero-point motion are left out. Charged cells have Kumagai and Oba's correction, and vertical levels that of Gake et al., both in our own code, with the film's dielectric constants from perturbation theory in r²SCAN, at Γ in one to three of its cells.", "known_error": "In our tests, mostly on vacancies, H and main-group guests in oxides and nitrides, a site's thermodynamic level in HSE06 moved by 0.05 eV in VASP at the same structures (root mean square), by 0.2 in a cell four times as large, and by 0.2 with 60% more starts, which moved a mean of six sites by 0.1. Most hardly moved, and a few by 1 eV or more. Those starts moved HSE06's vertical levels by 0.4 eV, and formation energies in both HSE06 and r²SCAN by 0.2, apart from two sites in Si₃N₄. Where we compared them, HSE06's gaps of such cells lay from about 1.5 eV under measured ones (SiO₂ and AlN) to about 1 over (Nb₂O₅), so whether a level near an edge is in a real film's gap isn't settled.", "check_against_measurements": "In HSE06, eleven vertical levels in amorphous oxides were 0.9 eV from measured absorption, photoemission and detrapping energies (root mean square), which misses our bar of 0.6, though an absorption also has the attraction that these leave out. The error in a change was 1.2 eV, against 2.1 for predicting none. HSE06's thermodynamic levels in two silicate glasses failed against redox potentials in melts: under 80% of pairs were in order, and changes were worse than predicting none. A melt compensates each charge and these cells don't, and the errors follow the defect's charge, by about 1 eV for each unit.", "definitions": "A level is the Fermi level at which two relaxed charges are equal in energy, whatever barrier lies between them. A vertical level keeps the atoms of its first charge, and has no attraction between electron and hole. Each method's edges are its own highest filled and lowest empty levels of the same cell with nothing added. They can be tail states, and they and the film's own traps can lie on the miscoordinated atoms that a fast quench leaves. U is the level at which a charge gains an electron less that at which it loses one. It is given only at sites where every carrier is on or beside the defect, and the spin on the Co changes in both steps with no bond between anions made or broken, so its mean needn't be the difference of the mean levels. A carrier counts as spread if under about half of it lies in a sphere of 15 atoms' volume. So small a cell can't hold a shallow, hydrogen-like state. A state with no unpaired electron is spin-restricted. Each method has its own state of each charge, which is the lowest that it found, except that one with a spread carrier has to be 0.7 eV lower to count, and one with a carrier trapped elsewhere 0.5 eV. Charges that weren't tried can be lower, as the film itself can trap further carriers. A bond is any contact within 0.45 Å of the covalent radii's sum that no third atom bridges at over 80°. Formation energies have the Fermi level at the method's own valence edge, and exchange atoms with fcc Co. They leave out what the glass itself gained, where undoing the defect shows a gain. If the Co held all the change, its formal valence would be the charge. An atom's spin or share is that in its Voronoi cell.", "charges_tried": ["+4", "+3", "+2", "+1", "0"], "site": "5 of 6", "place_angstrom": [4.1, 0.99, 6.34], "the_host_cells_atoms_by_number_of_bonds_in_r2scan": {"Al": {"4": 15, "5": 12, "6": 1}, "Hf": {"5": 1, "6": 10, "7": 3}, "O": {"2": 6, "3": 56, "4": 8}}, "structure_before_relaxing_made_from_the_r2scan_host": {"lattice_angstrom": [[10.618, 0.159, -0.004], [0.159, 11.308, 0.23], [-0.005, 0.229, 10.898]], "positions_angstrom": {"Al1": [0.99, 9.96, 5.15], "Al2": [2.52, 11.26, 3.13], "Al3": [4.6, 9.72, 4.42], "Al4": [9.24, 10.96, 9.61], "Al5": [4.25, 2.27, 3.97], "Al6": [3.45, 5.4, 7.94], "Al7": [0.37, 10.29, 1.71], "Al8": [7.95, 9.86, 1.03], "Al9": [1.33, 5.86, 6.26], "Al10": [2.02, 4.98, 10.68], "Al11": [8.77, 0.58, 6.3], "Al12": [4.76, 6.37, 10.6], "Al13": [8.96, 1.45, 0.62], "Al14": [5.3, 5.09, 2.77], "Al15": [1.32, 0.73, 10.4], "Al16": [6.18, 1.04, 2.01], "Al17": [0.28, 8.64, 10.12], "Al18": [4.34, 3.21, 1.13], "Al19": [1.11, 1.17, 5.49], "Al20": [1.08, 3.37, 8.15], "Al21": [9.32, 8.65, 3.55], "Al22": [3.36, 9.65, 9.55], "Al23": [10.14, 5.83, 8.77], "Al24": [3.46, 7.29, 4.1], "Al25": [6.49, 0.38, 4.96], "Al26": [2.28, 7.64, 0.85], "Al27": [2.99, 8.5, 6.92], "Al28": [2.62, 1.19, 8.22], "Hf29": [7.99, 7.47, 10.2], "Hf30": [9.93, 8.75, 7.07], "Hf31": [6.82, 5.94, 7.63], "Hf32": [9.13, 1.92, 3.62], "Hf33": [6.51, 9.34, 7.4], "Hf34": [1.32, 2.82, 2.35], "Hf35": [6.52, 7.05, 4.59], "Hf36": [5.72, 0.67, 9.84], "Hf37": [5.57, 2.73, 7.17], "Hf38": [8.48, 2.88, 8.6], "Hf39": [5.12, 9.12, 1.51], "Hf40": [1.18, 5.87, 3.1], "Hf41": [9.1, 4.32, 5.71], "Hf42": [8.8, 5.41, 2.33], "O43": [9.84, 7.03, 2.91], "O44": [-0.4, 8.75, 5.03], "O45": [10.76, 5.18, 5.09], "O46": [4.16, 9.29, 8.01], "O47": [4.97, 4.94, 0.99], "O48": [6.89, 5.74, 3.03], "O49": [3.45, 5.52, 9.72], "O50": [10.42, 11.64, 10.9], "O51": [6.49, 10.65, 1.79], "O52": [8.18, 5.79, 0.59], "O53": [8.33, 10.14, 6.82], "O54": [2.52, 7.51, 2.63], "O55": [5.89, 7.5, 6.52], "O56": [1.64, 2.17, 9.41], "O57": [6.76, 1.24, 6.45], "O58": [10.59, 6.75, 7.27], "O59": [5.05, 4.78, 7.62], "O60": [10.23, 1.65, 1.87], "O61": [4.64, 5.96, 4.13], "O62": [2.31, 4.28, 3.22], "O63": [3.49, 8.68, 5.24], "O64": [6.07, 6.77, 9.51], "O65": [2.81, 6.82, 7.22], "O66": [4.97, 3.37, 2.82], "O67": [10.62, 11.42, 5.97], "O68": [7.7, 8.43, 4.06], "O69": [5.77, 10.23, 5.6], "O70": [8.99, 0.97, 8.14], "O71": [7.84, 5.96, 5.76], "O72": [7.95, 7.96, 8.06], "O73": [8.13, 0.37, 4.42], "O74": [9.1, 2.97, 10.39], "O75": [4.14, 7.57, 0.55], "O76": [10.39, 9.83, 8.73], "O77": [0.83, 8.78, 0.91], "O78": [2.26, -0.05, 4.84], "O79": [2.14, 8.4, 9.92], "O80": [8.38, 5.52, 8.87], "O81": [8.55, 3.84, 3.77], "O82": [9.14, 2.3, 5.74], "O83": [1.06, 10.2, 3.36], "O84": [5.16, 8.28, 3.45], "O85": [6.88, 8.38, 0.8], "O86": [0.81, 4.68, 9.48], "O87": [9.29, 9.92, 2.24], "O88": [1.63, 1.9, 6.98], "O89": [1.64, 6.0, 0.91], "O90": [4.33, 1.43, 8.38], "O91": [7.76, 1.75, 1.97], "O92": [5.18, 1.71, 0.68], "O93": [10.57, 4.48, 2.12], "O94": [4.48, 10.43, 10.74], "O95": [1.75, 0.12, 1.15], "O96": [4.0, 10.35, 2.89], "O97": [7.82, 0.41, 10.65], "O98": [10.08, 7.26, 9.83], "O99": [0.55, 2.11, 4.11], "O100": [2.31, 11.07, 9.36], "O101": [10.04, 3.94, 7.63], "O102": [2.12, 4.47, 7.22], "O103": [8.93, 9.39, 10.57], "O104": [7.35, 3.9, 7.08], "O105": [2.63, 3.32, 0.68], "O106": [5.53, 1.03, 3.66], "O107": [4.38, 2.61, 5.63], "O108": [2.01, 6.57, 4.81], "O109": [2.95, 1.66, 2.95], "O110": [6.58, 10.49, 9.0], "O111": [6.56, 2.34, 9.05], "O112": [1.36, 9.09, 6.71], "Co113": [4.1, 0.99, 6.34]}}, "gap_in_hse06_ev": 5.74, "gap_in_r2scan_ev": 4.64, "levels": [{"charges": "+4/+3", "above_valence_edge_in_hse06_ev": 0.32, "below_conduction_edge_in_hse06_ev": 5.42, "above_valence_edge_in_r2scan_ev": -0.18, "notes_on_hse06": ["Here the spin changes on the atoms beside the Co, and hardly on the Co itself."]}, {"charges": "+3/+2", "above_valence_edge_in_hse06_ev": 1.18, "below_conduction_edge_in_hse06_ev": 4.56, "above_valence_edge_in_r2scan_ev": 0.79}, {"charges": "+2/+1", "above_valence_edge_in_hse06_ev": 3.7, "below_conduction_edge_in_hse06_ev": 2.04, "above_valence_edge_in_r2scan_ev": 2.62}, {"charges": "+1/0", "above_valence_edge_in_hse06_ev": 4.41, "below_conduction_edge_in_hse06_ev": 1.33, "above_valence_edge_in_r2scan_ev": 3.3}], "vertical_levels": [{"from_charge": "+4", "to_charge": "+3", "above_valence_edge_in_hse06_ev": 1.71, "below_conduction_edge_in_hse06_ev": 4.03}, {"from_charge": "+3", "to_charge": "+2", "above_valence_edge_in_hse06_ev": 2.67, "below_conduction_edge_in_hse06_ev": 3.07}, {"from_charge": "+2", "to_charge": "+3", "above_valence_edge_in_hse06_ev": -0.42, "below_conduction_edge_in_hse06_ev": 6.16, "notes_on_hse06": ["Here it lies within the valence band."]}, {"from_charge": "+2", "to_charge": "+1", "above_valence_edge_in_hse06_ev": 5.46, "below_conduction_edge_in_hse06_ev": 0.28}, {"from_charge": "+1", "to_charge": "+2", "above_valence_edge_in_hse06_ev": 1.39, "below_conduction_edge_in_hse06_ev": 4.35}, {"from_charge": "0", "to_charge": "+1", "above_valence_edge_in_hse06_ev": 2.98, "below_conduction_edge_in_hse06_ev": 2.76}], "u_by_charge_in_hse06_ev": {"+2": 2.52, "+1": 0.71}, "states_in_hse06": [{"charge": "+4", "unpaired_electrons": 5, "carriers": "on or beside the defect", "lowest_of_the_charges_tried_at_fermi_levels": "below 0.32 eV", "formation_energy_in_r2scan_ev": -3.63, "correction_included_in_hse06_ev": 2.39, "bonds_of_the_added_Co": "O at 1.80, O at 1.84, O at 1.85, O at 2.02 Å", "atoms_with_most_spin": [{"atom": "Co113", "spin": 3.19}, {"atom": "O78", "spin": 1.02, "from_the_added_atom_angstrom": 1.8, "bonds": "Co at 1.85 Å"}, {"atom": "O88", "spin": 0.26, "from_the_added_atom_angstrom": 1.8, "bonds": "Al at 1.71, Co at 1.80, Al at 1.94 Å"}, {"atom": "O90", "spin": 0.19, "from_the_added_atom_angstrom": 1.8, "bonds": "Co at 1.84, Hf at 2.12, Hf at 2.13 Å"}], "other_minima": [{"uncorrected_energy_over_this_in_hse06_ev": -0.25, "unpaired_electrons": 5, "carriers": "some trapped elsewhere in the film"}, {"uncorrected_energy_over_this_in_hse06_ev": -0.24, "unpaired_electrons": 3, "carriers": "some trapped elsewhere in the film"}, {"uncorrected_energy_over_this_in_hse06_ev": 0.06, "unpaired_electrons": 3, "carriers": "some trapped elsewhere in the film"}], "unpaired_electrons_tried_in_either_method": [1, 3, 5], "starts": {"HSE06": 4, "r²SCAN": 27}, "largest_force_ev_per_angstrom": 0.034, "relaxed_positions_of_atoms_that_moved_over_0.15_angstrom": {"Al2": [2.68, 11.23, 2.71], "Al3": [4.77, 9.67, 4.33], "Al7": [0.35, 10.49, 1.69], "Al11": [8.63, 0.54, 6.39], "Al15": [1.35, 0.77, 10.15], "Al17": [0.19, 8.73, 10.2], "Al19": [0.43, 1.64, 5.71], "Al21": [9.44, 8.6, 3.45], "Al24": [3.32, 7.21, 4.12], "Al27": [3.27, 8.41, 6.85], "Al28": [0.85, -0.83, 7.54], "Hf30": [9.12, 8.11, 6.38], "Hf38": [8.53, 3.05, 8.73], "O44": [-0.18, 8.72, 4.93], "O48": [6.94, 5.69, 3.19], "O51": [6.47, 10.72, 1.64], "O56": [1.48, 2.32, 9.54], "O60": [10.24, 1.26, 1.88], "O63": [3.68, 8.59, 5.13], "O67": [10.81, 11.37, 6.28], "O68": [8.08, 8.3, 4.55], "O71": [8.05, 6.2, 5.96], "O72": [7.8, 7.91, 8.07], "O78": [2.84, 0.01, 5.55], "O79": [2.08, 8.54, 9.96], "O82": [9.32, 2.2, 5.74], "O83": [1.27, 10.46, 3.44], "O84": [5.66, 8.46, 3.37], "O90": [4.48, 1.31, 8.21], "O95": [1.84, 0.06, 0.89], "O100": [2.21, 11.07, 8.96], "O107": [4.26, 2.32, 5.72], "O109": [2.95, 1.52, 3.03], "O112": [1.8, 9.39, 6.66], "Co113": [3.14, 1.17, 6.95]}}, {"charge": "+3", "unpaired_electrons": 4, "carriers": "on or beside the defect", "lowest_of_the_charges_tried_at_fermi_levels": "above 0.32 eV and below 1.18 eV", "formation_energy_in_r2scan_ev": -3.81, "correction_included_in_hse06_ev": 1.5, "bonds_of_the_added_Co": "O at 1.81, O at 1.89, O at 1.91, O at 2.00 Å", "atoms_with_most_spin": [{"atom": "Co113", "spin": 3.16}, {"atom": "O78", "spin": 0.33, "from_the_added_atom_angstrom": 1.8, "bonds": "Co at 1.81, Al at 2.06, Al at 2.06 Å"}, {"atom": "O90", "spin": 0.15, "from_the_added_atom_angstrom": 1.9, "bonds": "Co at 1.89, Hf at 2.12, Hf at 2.13 Å"}, {"atom": "O88", "spin": 0.15, "from_the_added_atom_angstrom": 1.9, "bonds": "Al at 1.72, Al at 1.83, Co at 1.91 Å"}], "other_minima": [{"uncorrected_energy_over_this_in_hse06_ev": 0.21, "unpaired_electrons": 4}], "unpaired_electrons_tried_in_either_method": [0, 2, 4], "starts": {"HSE06": 3, "r²SCAN": 22}, "largest_force_ev_per_angstrom": 0.031, "relaxed_positions_of_atoms_that_moved_over_0.15_angstrom": {"Al1": [1.13, 10.03, 5.18], "Al2": [2.66, 11.22, 2.71], "Al3": [4.78, 9.67, 4.33], "Al7": [0.35, 10.46, 1.7], "Al15": [1.3, 0.75, 10.16], "Al19": [0.64, 1.48, 5.66], "Al21": [9.51, 8.62, 3.47], "Al27": [3.23, 8.43, 6.87], "Al28": [0.81, -0.84, 7.57], "Hf30": [9.16, 8.14, 6.38], "Hf38": [8.51, 2.99, 8.7], "O44": [-0.13, 8.75, 4.94], "O48": [6.95, 5.68, 3.19], "O56": [1.36, 2.34, 9.65], "O57": [6.88, 1.31, 6.35], "O60": [10.26, 1.31, 1.86], "O61": [4.67, 6.1, 4.06], "O63": [3.62, 8.66, 5.14], "O67": [10.7, 11.31, 6.34], "O68": [8.12, 8.3, 4.54], "O71": [8.07, 6.2, 5.96], "O72": [7.8, 7.93, 8.05], "O78": [2.27, 0.25, 5.44], "O82": [9.45, 2.2, 5.75], "O83": [1.25, 10.44, 3.43], "O84": [5.65, 8.45, 3.39], "O86": [0.83, 4.82, 9.45], "O88": [1.45, 2.0, 7.08], "O90": [4.42, 1.31, 8.14], "O95": [1.82, 0.01, 0.88], "O99": [0.55, 1.99, 4.0], "O100": [2.15, 11.05, 9.01], "O107": [4.27, 2.33, 5.67], "O112": [1.72, 9.3, 6.76], "Co113": [3.11, 1.13, 6.78]}}, {"charge": "+2", "unpaired_electrons": 3, "carriers": "on or beside the defect", "lowest_of_the_charges_tried_at_fermi_levels": "above 1.18 eV and below 3.70 eV", "formation_energy_in_r2scan_ev": -3.02, "correction_included_in_hse06_ev": 0.87, "bonds_of_the_added_Co": "O at 1.91, O at 2.05, O at 2.09, O at 2.11, O at 2.11 Å", "atoms_with_most_spin": [{"atom": "Co113", "spin": 2.73}], "other_minima": [{"uncorrected_energy_over_this_in_hse06_ev": 0.09, "unpaired_electrons": 3}, {"uncorrected_energy_over_this_in_hse06_ev": 0.28, "unpaired_electrons": 3}], "unpaired_electrons_tried_in_either_method": [1, 3], "starts": {"HSE06": 3, "r²SCAN": 17}, "largest_force_ev_per_angstrom": 0.014, "relaxed_positions_of_atoms_that_moved_over_0.15_angstrom": {"Al3": [4.16, 9.99, 4.73], "Al6": [3.55, 5.21, 7.96], "Al9": [1.18, 6.15, 6.08], "Al19": [0.44, 1.48, 5.65], "Al20": [1.07, 3.34, 8.46], "Al25": [6.53, 0.26, 4.88], "Al27": [3.03, 8.24, 6.99], "Al28": [3.14, 2.12, 7.12], "Hf30": [9.74, 8.79, 7.06], "Hf36": [5.59, 0.72, 9.76], "Hf37": [5.84, 2.76, 7.17], "Hf38": [8.59, 3.01, 8.72], "Hf40": [1.23, 5.88, 2.94], "O45": [10.91, 5.07, 5.21], "O46": [4.17, 9.07, 8.09], "O54": [2.62, 7.47, 2.5], "O56": [1.11, 2.2, 9.69], "O57": [6.85, 1.28, 6.29], "O59": [5.19, 4.77, 7.52], "O63": [3.68, 8.44, 5.36], "O65": [2.66, 6.48, 7.14], "O67": [10.64, 11.28, 6.14], "O74": [8.94, 3.07, 10.56], "O75": [4.13, 7.71, 0.35], "O78": [2.5, -0.4, 4.81], "O82": [9.37, 2.22, 5.76], "O84": [5.15, 8.06, 3.3], "O86": [0.95, 4.89, 9.37], "O88": [1.54, 1.54, 6.97], "O90": [4.4, 1.55, 8.22], "O99": [0.54, 1.99, 4.03], "O101": [10.17, 3.87, 7.62], "O102": [2.63, 3.72, 7.68], "O104": [7.53, 3.88, 7.06], "O107": [4.21, 2.44, 5.73], "O108": [1.89, 6.79, 4.65], "Co113": [1.1, -0.43, 7.61]}}, {"charge": "+1", "unpaired_electrons": 2, "carriers": "on or beside the defect", "lowest_of_the_charges_tried_at_fermi_levels": "above 3.70 eV and below 4.41 eV", "formation_energy_in_r2scan_ev": -0.4, "correction_included_in_hse06_ev": 0.31, "bonds_of_the_added_Co": "O at 1.96, O at 2.08, O at 2.37, Al at 2.47 Å", "atoms_with_most_spin": [{"atom": "Co113", "spin": 1.98}], "unpaired_electrons_tried_in_either_method": [0, 2, 4], "starts": {"HSE06": 2, "r²SCAN": 19}, "largest_force_ev_per_angstrom": 0.05, "relaxed_positions_of_atoms_that_moved_over_0.15_angstrom": {"Al3": [4.35, 9.76, 4.45], "Al19": [0.43, 1.57, 5.72], "O63": [3.62, 8.45, 5.33], "O78": [2.68, -0.45, 4.75], "O82": [9.32, 2.27, 5.76], "O83": [1.05, 10.37, 3.39], "O90": [4.32, 1.35, 8.24], "O107": [4.34, 2.43, 5.63], "Co113": [3.72, 0.51, 6.11]}}, {"charge": "0", "unpaired_electrons": 1, "carriers": "on or beside the defect", "lowest_of_the_charges_tried_at_fermi_levels": "above 4.41 eV", "formation_energy_in_r2scan_ev": 2.9, "bonds_of_the_added_Co": "O at 1.87, O at 2.13, O at 2.17, Al at 2.35 Å", "atoms_with_most_spin": [{"atom": "Co113", "spin": 1.46}, {"atom": "Al28", "spin": -0.25, "from_the_added_atom_angstrom": 2.4, "bonds": "O at 1.78, O at 1.81, O at 1.87, O at 1.91, Co at 2.35 Å"}], "other_minima": [{"uncorrected_energy_over_this_in_hse06_ev": 0.22, "unpaired_electrons": 3}], "unpaired_electrons_tried_in_either_method": [1, 3], "starts": {"HSE06": 2, "r²SCAN": 20}, "largest_force_ev_per_angstrom": 0.032, "relaxed_positions_of_atoms_that_moved_over_0.15_angstrom": {"Al3": [4.36, 9.75, 4.47], "Al7": [0.28, 10.5, 1.74], "Al19": [0.42, 1.54, 5.67], "Al28": [2.63, 1.11, 8.07], "O60": [10.09, 1.32, 1.87], "O63": [3.64, 8.42, 5.34], "O77": [0.87, 8.94, 0.95], "O78": [2.68, -0.54, 4.68], "O82": [9.3, 2.26, 5.77], "O83": [1.04, 10.39, 3.35], "O88": [1.46, 2.04, 6.95], "O90": [4.34, 1.54, 8.51], "O95": [1.75, 0.38, 1.14], "O99": [0.42, 2.04, 4.0], "O108": [2.08, 6.4, 4.83], "Co113": [2.86, 0.99, 5.74]}}]}